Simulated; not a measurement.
{"series": "Knocking atoms off bare Ge(100), with buckled dimers (p(2×2)), then modified (added O: 24 in the cell, or 18.8 per nm²), along the normal", "what_changes": "the kicked atoms", "about": "These values are gathered from the members' own records, and the series may have further members that aren't given here. A pair of members is compared in the methods that have both. The methods disagree on it if two put it in opposite orders, each by more than any stated margin, and it's otherwise too close to tell if one is within that margin. Signs are counted likewise. A percentage is null where the mean size is within the margin. Agreement between methods doesn't show that they're right.", "quantities": [{"quantity": "the least kick that takes it off, in eV", "methods_and_checks": ["Molecular dynamics in r²SCAN in VASP, on few k-points, with each threshold found to within 3%. Where surfaces are compared, each has one site, chosen for its few bonds to the host, and beside a foreign atom if any is. It needn't be the easiest site. A group's atoms all get the same velocity, and the threshold for a recoil of just one of them could be quite different. A sample was searched again in other functionals. Three thresholds in r²SCAN were checked against electron-beam damage. A threshold's largest part is the energy to free an atom, which was checked by 24 elements' cohesive energies, without zero-point or spin–orbit terms. In r²SCAN those are a mean of 0.36 eV (6%) off, and the differences between elements 0.51 eV (25%), of which 94% have the right sign. The three thresholds meet the marks that were set beforehand, but those differences miss theirs, of 20%, so a comparison between elemental solids is rough."], "members": [{"member": "Ge from atom 50, with 4 bonds to O", "note": "GeO leaves.", "r²SCAN": 13.5}, {"member": "GeO from atom 50, with 4 bonds to Ge and O", "note": "GeO₂ leaves.", "r²SCAN": 17.7}]}, {"quantity": "the frozen removal energy, in eV", "methods_and_checks": ["In VASP, on few k-points. The energy to take the kicked atoms far away with every atom frozen, theirs and the slab's, as single points on the r²SCAN structure. The slab and the free atoms are each neutral, and each the lowest that a few starting spins led to. The other methods start from r²SCAN's electronic states, and only rVV10 has long-range dispersion. Nothing relaxes, so it's more than a desorption energy. It can't be measured."], "members": [{"member": "Ge from atom 50, with 4 bonds to O", "r²SCAN": 15.1, "r²SCAN+rVV10": 15.26, "PBEsol": 15.31, "RPBE": 13.34, "HSE06": 15.13}, {"member": "GeO from atom 50, with 4 bonds to Ge and O", "r²SCAN": 11.24, "r²SCAN+rVV10": 11.45, "PBEsol": 10.87, "RPBE": 9.07, "HSE06": 11.44}], "agreement": {"margin": 0.1, "all methods": {"on_each_member's_sign": {"agree": 2, "disagree": 0}, "on_each_pair's_order": {"agree": 1, "disagree": 0}}, "r²SCAN+rVV10 against r²SCAN": {"on_each_member's_sign": {"agree": 2, "disagree": 0}, "on_each_pair's_order": {"agree": 1, "disagree": 0}, "mean_difference": 0.185, "mean_absolute_difference_as_percent_of_the_mean_size": 1.4, "mean_absolute_difference_in_changes_between_members_as_percent_of_their_mean_size": 1.3}, "PBEsol against r²SCAN": {"on_each_member's_sign": {"agree": 2, "disagree": 0}, "on_each_pair's_order": {"agree": 1, "disagree": 0}, "mean_difference": -0.08, "mean_absolute_difference_as_percent_of_the_mean_size": 2.2, "mean_absolute_difference_in_changes_between_members_as_percent_of_their_mean_size": 15.0}, "RPBE against r²SCAN": {"on_each_member's_sign": {"agree": 2, "disagree": 0}, "on_each_pair's_order": {"agree": 1, "disagree": 0}, "mean_difference": -1.96, "mean_absolute_difference_as_percent_of_the_mean_size": 14.9, "mean_absolute_difference_in_changes_between_members_as_percent_of_their_mean_size": 10.6}, "HSE06 against r²SCAN": {"on_each_member's_sign": {"agree": 2, "disagree": 0}, "on_each_pair's_order": {"agree": 1, "disagree": 0}, "mean_difference": 0.115, "mean_absolute_difference_as_percent_of_the_mean_size": 0.9, "mean_absolute_difference_in_changes_between_members_as_percent_of_their_mean_size": 4.4}}}]}